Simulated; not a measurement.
{"formula": "BaMg4Sn2", "space_group": "P4_2/mnm", "property": "Bader charges", "method": {"name": "r²SCAN, with Bader's analysis of the density", "program": "our DFT code", "known_error": "In our tests on over 100 crystals, our DFT code's and VASP's mean charges of an element differed by 0.01 e in the median, and by about 0.3 e at most, in perchlorates, where our DFT code's match a calculation with all the electrons."}, "notes": ["A Bader charge is not an oxidation state: in a salt it's usually smaller, and in an alloy it also counts how the atoms share the space.", "Our own script averages the atoms' charges, and gives any maximum of the density on a bond between two like atoms of a non-metal or metalloid to those atoms.", "Electrons between the atoms, as in an electride, count as an atom's unless the density has a maximum there.", "The values leave out spin–orbit coupling."], "values": {"mean_charges_e": {"Ba": 1.22, "Mg": 1.1, "Sn": -2.81}, "mean_basin_volumes_Å3": {"Ba": 29.5, "Mg": 12.6, "Sn": 56.7}}, "structure": {"cell": {"a": 9.095, "c": 4.668}, "sites": [["Ba", "2a", 0, 0, 0], ["Mg", "8i", 0.158, 0.5866, 0], ["Sn", "4f", 0.2832, 0.2832, 0]], "relaxed_in": "r²SCAN", "starting_structure": "a calculated one from the Alexandria database"}, "ground_state": {"method": "r²SCAN", "program": "our DFT code", "energy_above_hull_meV_per_atom": 19, "magnetic_order": "none"}, "run_times": {"this_property": ["Our DFT code, r²SCAN single point with Bader charges (14 atoms, 224 k-points): 39 s on 4 vCPUs (AMD EPYC)."]}}